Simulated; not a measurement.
{"material": "amorphous SiO₂/largely crystalline HfO₂ with an oxide layer of 75% Dy and 25% Ge", "family": "dipole layers between amorphous silica and largely crystalline hafnia", "design": {"dopant": "Ge", "codopant": "Dy", "share": 75}, "added_cations_1e14_per_cm2": {"Dy": 5.44, "Ge": 1.81}, "method": "Learned potentials made this structure. NEP89 quenched the two films, and PET-MAD relaxed them, and then, with every mass set to 25 u, melted the middle of the stack at 5000 K, held it at 3200 K for 4.5 ps, cooled it to 1400 K in 9 ps and then to 100 K, and relaxed it. r²SCAN in our DFT code at 500 eV (PAW, Γ point, dipole correction) then relaxed it for up to 12 steps, towards 0.12 eV/Å. Atoms tagged 0 stayed where the potentials put them, and those tagged 2 moved as one body. The undoped stacks' and crystalline oxides' values were calculated beforehand in our DFT code, with the same PAW files. A threshold shift is the vacuum step of a blank, which is the same stack with a layer of HfO₂, less this stack's. The learned potential is poor for open 4f shells, so it melted Y in place of Dy, and only the DFT relaxation tells the two apart. There Dy is trivalent, with its 4f electrons held in the core, so their levels are left out of the gap.", "check_against_measurements": "This method missed its check: for six elements, differences between mean shifts were 0.32 V off, where 0.25 was allowed and predicting no change gives 0.44. That supports a large change's direction, and not its size. The other quantities are unchecked. Measured with Dy alone, in other stacks: about −0.25 V from a 1 nm cap, of which an unknown share reached the interface (Van Elshocht et al., Journal of Vacuum Science and Technology B 27, 209, 2009). No measured shift was compared for Ge.", "limits": "There is no silicon channel, gate metal or fixed charge, and the layer was put at the interface by hand. The potentials have no explicit long-range electrostatics. PET-MAD's energies favour large dipoles more than r²SCAN's do, so it probably exaggerates differences between layers. The slab's free faces can set its gap. The melt's height is fixed by an assumed volume for each oxide, which the added thickness mostly repeats.", "note": "This is one small glass. Its step scatters from glass to glass by 0.6 to 1.2 V, depending on the layer, so only the mean of many is a prediction. A state's shares are as our DFT code divides it among the atoms, and another division would give other shares.", "caution": "Some of these results are doubtful; see the notes after them.", "zero_of_the_shifts": "The blank only adds HfO₂ to HfO₂, which should shift nothing, yet its vacuum step lies 0.26 ± 0.05 V from that of the stack with no layer, for an unknown cause. So the zero of these shifts is unsure by about that much, and those from the blank were mostly more negative than the measured ones.", "threshold_shift_of_all_cells_V": {"mean": -0.312, "standard_error": 0.073, "cells": 125, "mean_from_the_stack_with_no_layer": -0.043}, "r2SCAN": {"vacuum_step_hafnia_less_silica_eV": -2.166, "slab_gap_eV": 4.072, "highest_filled_state_shares": {"Si": 0.03, "O": 0.95, "Hf": 0.0, "Ge": 0.0, "Dy": 0.02}, "lowest_empty_state_shares": {"Si": 0.0, "O": 0.4, "Hf": 0.6, "Ge": 0.0, "Dy": 0.0}, "threshold_shift_V": 0.325, "largest_force_left_eV_per_angstrom": 0.072, "dopants": {"Dy": {"effective_coordination_number": 5.67, "oxygen_bond_angstrom": 2.292, "share_of_its_oxygens_on_Si": 0.42, "share_of_its_oxygens_on_Hf": 0.58}, "Ge": {"effective_coordination_number": 3.95, "oxygen_bond_angstrom": 1.764, "share_of_its_oxygens_on_Si": 0.12, "share_of_its_oxygens_on_Hf": 0.62}}, "Si_O_Si_bridges": 43, "oxygens_on_one_Si": 10, "O_O_bonds": 0}, "structure_from_the_learned_potentials": {"cell_angstrom": [10.5, 10.5, 29.0], "elements": "Si O O O O Si Si O O O Si O Si O O Si Si O Si Si O O O O O O O Si O O Si O O O O O O O Si O Si Si O O Si O Si O O O O Si O O O O Si O O O Si O O Si O O Si O O Si Si Si O O O O Hf O O Hf Hf O O O O O Hf O O O O O Hf O O O Hf O O O O O O Hf O O Hf Hf Hf O O O O O Hf O O Hf Hf Hf O O Hf O O Hf O O O O Hf Hf O O Hf O Hf O Hf Hf O Hf Hf O Ge O Dy Dy Dy O O O O O Dy O Dy O O Dy O O O O Ge", "tags": "111110100100100011010101010011010011110010011010100100100001111001011011112111211211121112121122212211112122121221111112222221212122112222122222111111111111111111111", "positions_angstrom": [[6.705, 4.97, 11.48], [7.648, 9.97, 11.806], [0.35, 1.083, 12.547], [9.691, 0.534, 14.99], [8.475, 8.016, 10.44], [1.683, 9.349, 5.96], [9.211, 6.82, 9.65], [3.358, 4.165, 8.556], [4.925, 0.256, 5.717], [10.388, 9.268, 11.761], [9.61, 0.079, 6.144], [5.833, 0.377, 8.184], [3.714, 1.276, 11.447], [0.012, 7.313, 8.836], [5.95, 8.423, 5.388], [5.747, 9.278, 8.454], [8.415, 2.972, 9.91], [1.13, 2.346, 14.838], [7.364, 8.308, 6.232], [7.552, 2.538, 12.639], [2.105, 6.207, 7.803], [0.517, 4.371, 12.517], [8.967, 1.576, 5.966], [1.745, 10.458, 14.621], [4.511, 8.769, 7.509], [5.43, 8.568, 9.907], [7.072, 8.589, 7.815], [4.584, 9.181, 5.915], [9.955, 3.423, 10.129], [2.565, 0.022, 11.81], [1.116, 0.447, 8.265], [3.771, 2.258, 12.701], [8.209, 4.13, 6.656], [3.106, 8.949, 5.237], [8.576, 8.041, 13.213], [3.952, 7.873, 12.103], [8.032, 2.015, 11.177], [5.136, 0.45, 11.331], [8.014, 2.541, 6.888], [8.266, 6.064, 8.557], [8.8, 8.824, 11.807], [0.682, 6.831, 7.432], [0.907, 7.991, 6.353], [6.042, 4.512, 15.564], [6.244, 10.487, 12.408], [1.533, 2.036, 8.25], [0.552, 0.977, 14.16], [8.243, 2.182, 8.46], [1.588, 4.966, 10.176], [2.145, 10.183, 7.272], [6.48, 2.259, 6.48], [0.929, 10.499, 11.45], [10.131, 0.107, 7.702], [10.202, 5.732, 6.776], [8.627, 3.023, 13.673], [7.892, 6.78, 6.063], [8.597, 5.654, 7.007], [3.987, 2.076, 7.29], [8.492, 9.428, 5.824], [9.741, 5.881, 10.827], [0.237, 4.612, 10.98], [3.593, 6.644, 9.751], [7.397, 4.248, 10.187], [5.31, 1.259, 6.921], [0.48, 10.253, 5.266], [3.441, 1.906, 9.966], [3.064, 2.584, 8.488], [0.964, 0.13, 9.852], [5.612, 9.547, 13.542], [2.675, 5.5, 9.123], [4.639, 7.353, 10.754], [7.831, 6.697, 13.784], [3.849, 7.665, 19.715], [7.848, 8.928, 16.518], [2.066, 9.15, 21.95], [0.552, 2.608, 19.886], [5.307, 6.345, 16.064], [6.499, 7.097, 14.631], [9.064, 9.15, 21.948], [3.922, 8.875, 18.042], [2.285, 6.25, 19.611], [3.816, 8.824, 23.762], [5.566, 7.555, 17.755], [5.669, 10.141, 18.081], [2.195, 4.632, 18.409], [2.061, 1.177, 21.748], [0.232, 3.829, 18.152], [8.749, 5.653, 17.76], [3.947, 5.147, 20.107], [5.565, 3.898, 21.948], [7.403, 0.292, 20.017], [9.066, 3.902, 21.951], [5.619, 6.514, 19.585], [7.156, 1.562, 16.119], [3.814, 1.131, 23.702], [0.314, 6.383, 23.713], [3.816, 10.262, 22.232], [9.046, 0.536, 17.886], [7.315, 6.382, 23.708], [2.066, 3.901, 21.946], [5.871, 2.633, 18.522], [4.225, 8.59, 15.922], [3.767, 10.335, 20.041], [7.777, 9.31, 18.462], [0.318, 3.572, 23.761], [7.225, 7.845, 19.771], [5.565, 7.677, 23.338], [0.314, 10.264, 22.232], [5.407, 1.048, 19.605], [7.314, 3.572, 23.763], [5.433, 5.18, 17.948], [0.314, 8.825, 23.761], [9.063, 1.178, 21.751], [3.639, 2.302, 19.611], [4.036, 3.718, 18.265], [0.265, 5.555, 19.88], [1.356, 2.144, 17.658], [9.334, 1.471, 19.743], [8.869, 6.473, 19.593], [9.064, 7.678, 23.339], [9.066, 6.429, 21.754], [3.816, 6.381, 23.71], [5.564, 2.426, 23.338], [5.562, 1.177, 21.752], [0.314, 1.131, 23.704], [1.978, 1.101, 19.472], [7.313, 8.823, 23.762], [0.323, 0.029, 20.086], [5.563, 6.425, 21.754], [0.646, 5.246, 16.448], [9.065, 2.426, 23.337], [2.064, 7.679, 23.342], [8.85, 3.185, 18.912], [7.249, 5.282, 20.106], [0.315, 5.016, 22.239], [5.566, 9.148, 21.946], [3.816, 5.015, 22.237], [7.316, 1.13, 23.709], [2.541, 1.323, 16.119], [7.316, 5.014, 22.236], [2.064, 6.429, 21.757], [2.065, 2.426, 23.334], [7.316, 10.264, 22.235], [3.815, 3.572, 23.762], [1.927, 6.481, 16.247], [2.672, 10.494, 17.697], [10.237, 4.195, 14.464], [5.002, 2.807, 14.45], [7.323, 3.867, 17.376], [3.426, 5.876, 15.605], [6.644, 1.336, 13.319], [6.305, 3.652, 12.423], [9.456, 3.077, 16.464], [4.299, 0.812, 15.211], [6.075, 10.016, 15.666], [5.635, 6.061, 11.042], [3.429, 9.1, 13.814], [1.043, 7.671, 15.37], [9.453, 8.132, 18.553], [9.546, 7.391, 16.38], [7.676, 5.738, 12.511], [3.695, 2.986, 16.427], [8.884, 6.009, 14.807], [2.287, 7.314, 17.82], [8.88, 1.392, 16.295]]}, "structure_after_r2SCAN": {"cell_angstrom": [10.5, 10.5, 29.0], "elements": "Si O O O O Si Si O O O Si O Si O O Si Si O Si Si O O O O O O O Si O O Si O O O O O O O Si O Si Si O O Si O Si O O O O Si O O O O Si O O O Si O O Si O O Si O O Si Si Si O O O O Hf O O Hf Hf O O O O O Hf O O O O O Hf O O O Hf O O O O O O Hf O O Hf Hf Hf O O O O O Hf O O Hf Hf Hf O O Hf O O Hf O O O O Hf Hf O O Hf O Hf O Hf Hf O Hf Hf O Ge O Dy Dy Dy O O O O O Dy O Dy O O Dy O O O O Ge", "tags": "111110100100100011010101010011010011110010011010100100100001111001011011112111211211121112121122212211112122121221111112222221212122112222122222111111111111111111111", "positions_angstrom": [[6.74, 4.917, 11.425], [7.79, 9.981, 11.729], [0.488, 1.063, 12.391], [9.789, 0.42, 14.741], [8.51, 8.006, 10.411], [1.683, 9.349, 5.96], [9.226, 6.796, 9.64], [3.358, 4.165, 8.556], [4.925, 0.256, 5.717], [10.513, 9.199, 11.73], [9.61, 0.079, 6.144], [5.833, 0.377, 8.184], [3.796, 1.214, 11.379], [0.012, 7.313, 8.836], [5.95, 8.423, 5.388], [5.747, 9.278, 8.454], [8.461, 2.97, 9.866], [1.266, 2.239, 14.696], [7.364, 8.308, 6.232], [7.634, 2.479, 12.584], [2.105, 6.207, 7.803], [0.548, 4.212, 12.41], [8.967, 1.576, 5.966], [1.822, 10.337, 14.446], [4.511, 8.769, 7.509], [5.466, 8.546, 9.908], [7.072, 8.589, 7.815], [4.584, 9.181, 5.915], [9.996, 3.453, 9.989], [2.695, -0.075, 11.727], [1.116, 0.447, 8.265], [3.856, 2.167, 12.651], [8.209, 4.13, 6.656], [3.106, 8.949, 5.237], [8.703, 8.01, 13.137], [3.935, 7.757, 12.035], [8.16, 2.003, 11.137], [5.251, 0.465, 11.178], [8.014, 2.541, 6.888], [8.266, 6.064, 8.557], [8.914, 8.813, 11.746], [0.682, 6.831, 7.432], [0.907, 7.991, 6.353], [6.277, 4.377, 15.372], [6.33, 10.429, 12.248], [1.533, 2.036, 8.25], [0.671, 0.904, 13.993], [8.243, 2.182, 8.46], [1.623, 5.004, 10.198], [2.145, 10.183, 7.272], [6.48, 2.259, 6.48], [1.06, 10.413, 11.384], [10.131, 0.107, 7.702], [10.202, 5.732, 6.776], [8.68, 2.935, 13.654], [7.892, 6.78, 6.063], [8.597, 5.654, 7.007], [3.987, 2.076, 7.29], [8.492, 9.428, 5.824], [9.769, 5.861, 10.816], [0.256, 4.583, 10.912], [3.656, 6.621, 9.673], [7.413, 4.207, 10.127], [5.31, 1.259, 6.921], [0.48, 10.253, 5.266], [3.454, 1.889, 9.944], [3.064, 2.584, 8.488], [1.041, 0.036, 9.805], [5.684, 9.416, 13.299], [2.675, 5.5, 9.123], [4.679, 7.299, 10.703], [7.98, 6.642, 13.655], [4.086, 7.425, 19.462], [8.102, 8.748, 16.24], [2.316, 8.883, 21.659], [0.78, 2.383, 19.66], [5.515, 6.183, 15.869], [6.644, 7.048, 14.476], [9.314, 8.883, 21.658], [4.147, 8.694, 17.83], [2.523, 6.02, 19.33], [4.066, 8.557, 23.472], [5.869, 7.416, 17.549], [5.885, 9.977, 17.79], [2.43, 4.414, 18.141], [2.312, 0.911, 21.458], [0.449, 3.63, 17.946], [8.991, 5.482, 17.496], [4.187, 4.907, 19.838], [5.815, 3.632, 21.658], [7.639, 0.045, 19.744], [9.316, 3.635, 21.661], [5.87, 6.314, 19.337], [7.278, 1.394, 15.931], [4.065, 0.864, 23.412], [0.564, 6.116, 23.422], [4.067, 9.996, 21.941], [9.222, 0.333, 17.615], [7.566, 6.115, 23.417], [2.316, 3.635, 21.656], [6.121, 2.473, 18.333], [4.428, 8.374, 15.749], [4.024, 10.085, 19.749], [7.953, 9.072, 18.178], [0.568, 3.305, 23.471], [7.476, 7.627, 19.555], [5.815, 7.411, 23.048], [0.564, 9.998, 21.942], [5.654, 0.842, 19.324], [7.564, 3.305, 23.473], [5.638, 5.016, 17.715], [0.564, 8.559, 23.471], [9.313, 0.911, 21.461], [3.875, 2.054, 19.346], [4.281, 3.516, 18.06], [0.501, 5.322, 19.595], [1.534, 1.929, 17.443], [9.564, 1.233, 19.462], [9.109, 6.278, 19.318], [9.314, 7.411, 23.048], [9.316, 6.162, 21.464], [4.067, 6.115, 23.42], [5.815, 2.16, 23.047], [5.813, 0.91, 21.461], [0.565, 0.865, 23.414], [2.199, 0.878, 19.207], [7.563, 8.556, 23.472], [0.561, -0.212, 19.802], [5.813, 6.158, 21.464], [0.844, 5.153, 16.236], [9.315, 2.16, 23.047], [2.314, 7.412, 23.051], [9.086, 2.981, 18.714], [7.494, 5.049, 19.806], [0.566, 4.75, 21.948], [5.816, 8.882, 21.655], [4.066, 4.749, 21.946], [7.566, 0.864, 23.418], [2.702, 1.141, 15.908], [7.566, 4.747, 21.946], [2.314, 6.162, 21.467], [2.315, 2.16, 23.043], [7.566, 9.998, 21.944], [4.065, 3.306, 23.471], [2.185, 6.306, 15.977], [2.857, 10.275, 17.451], [10.348, 4.085, 14.357], [5.155, 2.665, 14.339], [7.547, 3.73, 17.184], [3.664, 5.638, 15.374], [6.714, 1.25, 13.212], [6.381, 3.589, 12.371], [9.626, 2.903, 16.287], [4.44, 0.581, 15.031], [6.266, 9.801, 15.396], [5.658, 6.003, 11.02], [3.48, 8.934, 13.74], [1.391, 7.538, 15.061], [9.676, 7.953, 18.302], [9.861, 7.287, 16.144], [7.754, 5.684, 12.403], [3.89, 2.783, 16.246], [9.051, 5.938, 14.644], [2.514, 7.117, 17.564], [8.999, 1.242, 16.068]]}, "notes_on_the_results": {"known_limit": "Where our DFT code holds a lanthanide's 4f shell in the core, it uses pslibrary's PAW files with an added f projector. That projector was set by agreement with VASP, so a repeat in VASP isn't wholly independent. "}, "run_times": ["melt and quench of 2 cells with the learned potential PET-MAD, 64 runs (165 atoms): 2,456 to 5,057 s each on 4 vCPUs (AMD EPYC, Intel Xeon).", "r²SCAN relaxation in our DFT code, 128 runs (165 atoms): 150 to 1,393 s each on 16 vCPUs (AMD EPYC, Intel Xeon).", "HSE06 single point in our DFT code, 3 runs (165 atoms): 461 to 1,679 s each on 16 vCPUs (AMD EPYC, Intel Xeon)."]}